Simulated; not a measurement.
{"series": "A free film of rutile (P4₂/mnm) GeO2 with (110) faces, 4 layers of cations thick, in a 2×1 cell, at its crystal's own lattice, with n × (H2O taken up) on each face of the cell", "what_changes": "the number n", "about": "These values are gathered from the members' own records, and the series may have further members that aren't given here. A pair of members is compared in the methods that have both. The methods disagree on it if two put it in opposite orders, each by more than any stated margin, and it's otherwise too close to tell if one is within that margin. Signs are counted likewise. A percentage is null where the mean size is within the margin. Agreement between methods doesn't show that they're right.", "quantities": [{"quantity": "the mean surface energy of its two faces, against free H2O at 0 K, in J/m²", "methods_and_checks": ["Single points, in VASP unless another code is named, on r²SCAN+rVV10 structures that the learned potential PET-MAD searched, at 0 K with static nuclei. One-shot HSE06 is HSE06's energy and levels on r²SCAN+rVV10's orbitals, without self-consistency. r²SCAN+rVV10's adsorption energies of water, with no vibrations, against 10 heats measured on oxides' powders: 39% off on average (our mark is 25%), and 10 are too large in size; the changes between them are 59% off (mark 50%), and 26 of 33 go the right way. This missed our marks. r²SCAN+rVV10's adsorption energies of water and ammonia, with no vibrations, against 6 from thermal desorption off single faces of TiO2 and MgO: 24% off on average (our mark is 25%), and 5 are too large in size; the changes between them are 40% off (mark 50%), and 6 of 6 go the right way. This met our marks. r²SCAN+rVV10's surface energies with water, against 7 measured on powders: 62% off on average (our mark is 25%), and 0 are too large in size; the changes between them are 92% off (mark 50%), and 13 of 17 go the right way. This missed our marks. A search with twice the effort, from another seed, found a lower form, by over 0.02 J/m², in 3 of 34 films with an ending or moved ions that keep their phase. The largest gain was 0.09 J/m², or 8% of their mean surface energy. The records give the forms so found, but a film with no such start may have missed as much."], "members": [{"member": "n = 1", "r²SCAN+rVV10": 0.714, "r²SCAN": 0.525, "PBEsol": 0.409, "LDA": 0.489, "one-shot HSE06": 0.475}, {"member": "n = 2", "r²SCAN+rVV10": -0.046, "r²SCAN": -0.143, "PBEsol": -0.266, "LDA": -0.423, "one-shot HSE06": -0.084}, {"member": "n = 4", "note": "Some of its molecules are on no cation, and its levels depend on how those are turned, so they aren't compared.", "r²SCAN+rVV10": -0.718, "r²SCAN": -0.715, "PBEsol": -0.91, "LDA": -1.366, "one-shot HSE06": -0.567}, {"member": "n = 5", "note": "Some of its molecules are on no cation, and its levels depend on how those are turned, so they aren't compared.", "r²SCAN+rVV10": -0.983, "r²SCAN": -0.93, "PBEsol": -1.121, "LDA": -1.703, "one-shot HSE06": -0.728}], "agreement": {"margin": 0.02, "all methods": {"on_each_member's_sign": {"agree": 4, "disagree": 0}, "on_each_pair's_order": {"agree": 6, "disagree": 0}}, "r²SCAN against r²SCAN+rVV10": {"on_each_member's_sign": {"agree": 4, "disagree": 0}, "on_each_pair's_order": {"agree": 6, "disagree": 0}, "mean_difference": -0.0575, "mean_absolute_difference_as_percent_of_the_mean_size": 13.9, "mean_absolute_difference_in_changes_between_members_as_percent_of_their_mean_size": 14.3}, "PBEsol against r²SCAN+rVV10": {"on_each_member's_sign": {"agree": 4, "disagree": 0}, "on_each_pair's_order": {"agree": 6, "disagree": 0}, "mean_difference": -0.214, "mean_absolute_difference_as_percent_of_the_mean_size": 34.7, "mean_absolute_difference_in_changes_between_members_as_percent_of_their_mean_size": 9.2}, "LDA against r²SCAN+rVV10": {"on_each_member's_sign": {"agree": 4, "disagree": 0}, "on_each_pair's_order": {"agree": 6, "disagree": 0}, "mean_difference": -0.493, "mean_absolute_difference_as_percent_of_the_mean_size": 80.0, "mean_absolute_difference_in_changes_between_members_as_percent_of_their_mean_size": 30.5}, "one-shot HSE06 against r²SCAN+rVV10": {"on_each_member's_sign": {"agree": 4, "disagree": 0}, "on_each_pair's_order": {"agree": 6, "disagree": 0}, "mean_difference": 0.0323, "mean_absolute_difference_as_percent_of_the_mean_size": 27.8, "mean_absolute_difference_in_changes_between_members_as_percent_of_their_mean_size": 29.0}}}, {"quantity": "the film's energy over the compound's usual crystal, against free H2O at 0 K, in meV per cation", "methods_and_checks": ["Single points, in VASP unless another code is named, on r²SCAN+rVV10 structures that the learned potential PET-MAD searched, at 0 K with static nuclei. One-shot HSE06 is HSE06's energy and levels on r²SCAN+rVV10's orbitals, without self-consistency. r²SCAN+rVV10's adsorption energies of water, with no vibrations, against 10 heats measured on oxides' powders: 39% off on average (our mark is 25%), and 10 are too large in size; the changes between them are 59% off (mark 50%), and 26 of 33 go the right way. This missed our marks. r²SCAN+rVV10's adsorption energies of water and ammonia, with no vibrations, against 6 from thermal desorption off single faces of TiO2 and MgO: 24% off on average (our mark is 25%), and 5 are too large in size; the changes between them are 40% off (mark 50%), and 6 of 6 go the right way. This met our marks. r²SCAN+rVV10's surface energies with water, against 7 measured on powders: 62% off on average (our mark is 25%), and 0 are too large in size; the changes between them are 92% off (mark 50%), and 13 of 17 go the right way. This missed our marks. A search with twice the effort, from another seed, found a lower form, by over 0.02 J/m², in 3 of 34 films with an ending or moved ions that keep their phase. The largest gain was 0.09 J/m², or 8% of their mean surface energy. The records give the forms so found, but a film with no such start may have missed as much."], "members": [{"member": "n = 1", "r²SCAN+rVV10": 199.4, "r²SCAN": 146.8, "PBEsol": 114.3, "LDA": 136.5, "one-shot HSE06": 132.6}, {"member": "n = 2", "r²SCAN+rVV10": -12.8, "r²SCAN": -39.8, "PBEsol": -74.2, "LDA": -118.0, "one-shot HSE06": -23.4}, {"member": "n = 4", "note": "Some of its molecules are on no cation, and its levels depend on how those are turned, so they aren't compared.", "r²SCAN+rVV10": -200.6, "r²SCAN": -199.9, "PBEsol": -254.1, "LDA": -381.7, "one-shot HSE06": -158.4}, {"member": "n = 5", "note": "Some of its molecules are on no cation, and its levels depend on how those are turned, so they aren't compared.", "r²SCAN+rVV10": -274.6, "r²SCAN": -259.7, "PBEsol": -313.1, "LDA": -475.7, "one-shot HSE06": -203.4}], "agreement": {"margin": 3.0, "all methods": {"on_each_member's_sign": {"agree": 4, "disagree": 0}, "on_each_pair's_order": {"agree": 6, "disagree": 0}}, "r²SCAN against r²SCAN+rVV10": {"on_each_member's_sign": {"agree": 4, "disagree": 0}, "on_each_pair's_order": {"agree": 6, "disagree": 0}, "mean_difference": -16.0, "mean_absolute_difference_as_percent_of_the_mean_size": 13.8, "mean_absolute_difference_in_changes_between_members_as_percent_of_their_mean_size": 14.3}, "PBEsol against r²SCAN+rVV10": {"on_each_member's_sign": {"agree": 4, "disagree": 0}, "on_each_pair's_order": {"agree": 6, "disagree": 0}, "mean_difference": -59.6, "mean_absolute_difference_as_percent_of_the_mean_size": 34.7, "mean_absolute_difference_in_changes_between_members_as_percent_of_their_mean_size": 9.2}, "LDA against r²SCAN+rVV10": {"on_each_member's_sign": {"agree": 4, "disagree": 0}, "on_each_pair's_order": {"agree": 6, "disagree": 0}, "mean_difference": -138.0, "mean_absolute_difference_as_percent_of_the_mean_size": 80.1, "mean_absolute_difference_in_changes_between_members_as_percent_of_their_mean_size": 30.5}, "one-shot HSE06 against r²SCAN+rVV10": {"on_each_member's_sign": {"agree": 4, "disagree": 0}, "on_each_pair's_order": {"agree": 6, "disagree": 0}, "mean_difference": 9.0, "mean_absolute_difference_as_percent_of_the_mean_size": 27.8, "mean_absolute_difference_in_changes_between_members_as_percent_of_their_mean_size": 29.0}}}, {"quantity": "the film's gap, in eV", "methods_and_checks": ["Single points, in VASP unless another code is named, on r²SCAN+rVV10 structures that the learned potential PET-MAD searched, at 0 K with static nuclei. One-shot HSE06 is HSE06's energy and levels on r²SCAN+rVV10's orbitals, without self-consistency. The crystals' ionisation energies in HSE06, one-shot or self-consistent, against 9 from photoemission on oxides and GaN: 7% off on average (our mark is 10%), and 3 are too large in size; the changes between them are 71% off (mark 50%), and 24 of 27 go the right way. This missed our marks. A search with twice the effort, from another seed, found a lower form, by over 0.02 J/m², in 3 of 34 films with an ending or moved ions that keep their phase. The largest gain was 0.09 J/m², or 8% of their mean surface energy. The records give the forms so found, but a film with no such start may have missed as much. With hydrogen on the faces, the levels depend on which of several nearly tied arrangements is lowest. In 33 of our first 94 watered films with several forms, those within 0.1 eV of each other differed by over 0.5 eV in the vacuum's step, and by up to 1.9 eV, or 30% of an ionisation energy. One-shot gaps are wider than self-consistent ones by 10% in TiO2, 32% in CeO2, and within 5% of them in our other compounds that had both."], "members": [{"member": "n = 1", "r²SCAN+rVV10": 2.52, "one-shot HSE06": 3.74}, {"member": "n = 2", "r²SCAN+rVV10": 2.94, "one-shot HSE06": 4.16}, {"member": "n = 4", "note": "Some of its molecules are on no cation, and its levels depend on how those are turned, so they aren't compared."}, {"member": "n = 5", "note": "Some of its molecules are on no cation, and its levels depend on how those are turned, so they aren't compared."}], "agreement": {"margin": 0.05, "one-shot HSE06 against r²SCAN+rVV10": {"on_each_member's_sign": {"agree": 2, "disagree": 0}, "on_each_pair's_order": {"agree": 1, "disagree": 0}, "mean_difference": 1.22, "mean_absolute_difference_as_percent_of_the_mean_size": 44.7, "mean_absolute_difference_in_changes_between_members_as_percent_of_their_mean_size": 0.0}}}, {"quantity": "the crystal's ionisation energy through the film's faces, as their mean, in eV", "methods_and_checks": ["Single points, in VASP unless another code is named, on r²SCAN+rVV10 structures that the learned potential PET-MAD searched, at 0 K with static nuclei. One-shot HSE06 is HSE06's energy and levels on r²SCAN+rVV10's orbitals, without self-consistency. The crystals' ionisation energies in HSE06, one-shot or self-consistent, against 9 from photoemission on oxides and GaN: 7% off on average (our mark is 10%), and 3 are too large in size; the changes between them are 71% off (mark 50%), and 24 of 27 go the right way. This missed our marks. A search with twice the effort, from another seed, found a lower form, by over 0.02 J/m², in 3 of 34 films with an ending or moved ions that keep their phase. The largest gain was 0.09 J/m², or 8% of their mean surface energy. The records give the forms so found, but a film with no such start may have missed as much. With hydrogen on the faces, the levels depend on which of several nearly tied arrangements is lowest. In 33 of our first 94 watered films with several forms, those within 0.1 eV of each other differed by over 0.5 eV in the vacuum's step, and by up to 1.9 eV, or 30% of an ionisation energy. One-shot gaps are wider than self-consistent ones by 10% in TiO2, 32% in CeO2, and within 5% of them in our other compounds that had both."], "members": [{"member": "n = 1", "r²SCAN+rVV10": 7.37, "one-shot HSE06": 8.27}, {"member": "n = 2", "r²SCAN+rVV10": 6.99, "one-shot HSE06": 7.89}, {"member": "n = 4", "note": "Some of its molecules are on no cation, and its levels depend on how those are turned, so they aren't compared."}, {"member": "n = 5", "note": "Some of its molecules are on no cation, and its levels depend on how those are turned, so they aren't compared."}], "agreement": {"margin": 0.05, "one-shot HSE06 against r²SCAN+rVV10": {"on_each_member's_sign": {"agree": 2, "disagree": 0}, "on_each_pair's_order": {"agree": 1, "disagree": 0}, "mean_difference": 0.9, "mean_absolute_difference_as_percent_of_the_mean_size": 12.5, "mean_absolute_difference_in_changes_between_members_as_percent_of_their_mean_size": 0.0}}}, {"quantity": "the energy of the change from the bare film, against free H2O at 0 K, in eV for each (H2O taken up)", "methods_and_checks": ["Single points, in VASP unless another code is named, on r²SCAN+rVV10 structures that the learned potential PET-MAD searched, at 0 K with static nuclei. One-shot HSE06 is HSE06's energy and levels on r²SCAN+rVV10's orbitals, without self-consistency. r²SCAN+rVV10's adsorption energies of water, with no vibrations, against 10 heats measured on oxides' powders: 39% off on average (our mark is 25%), and 10 are too large in size; the changes between them are 59% off (mark 50%), and 26 of 33 go the right way. This missed our marks. r²SCAN+rVV10's adsorption energies of water and ammonia, with no vibrations, against 6 from thermal desorption off single faces of TiO2 and MgO: 24% off on average (our mark is 25%), and 5 are too large in size; the changes between them are 40% off (mark 50%), and 6 of 6 go the right way. This met our marks. r²SCAN+rVV10's surface energies with water, against 7 measured on powders: 62% off on average (our mark is 25%), and 0 are too large in size; the changes between them are 92% off (mark 50%), and 13 of 17 go the right way. This missed our marks. A search with twice the effort, from another seed, found a lower form, by over 0.02 J/m², in 3 of 34 films with an ending or moved ions that keep their phase. The largest gain was 0.09 J/m², or 8% of their mean surface energy. The records give the forms so found, but a film with no such start may have missed as much."], "members": [{"member": "n = 1", "r²SCAN+rVV10": -1.585, "r²SCAN": -1.412, "PBEsol": -1.318, "LDA": -1.761, "one-shot HSE06": -1.234}, {"member": "n = 2", "r²SCAN+rVV10": -1.641, "r²SCAN": -1.452, "PBEsol": -1.413, "LDA": -1.898, "one-shot HSE06": -1.241}, {"member": "n = 4", "note": "Some of its molecules are on no cation, and its levels depend on how those are turned, so they aren't compared.", "r²SCAN+rVV10": -1.196, "r²SCAN": -1.046, "PBEsol": -1.067, "LDA": -1.477, "one-shot HSE06": -0.891}, {"member": "n = 5", "note": "Some of its molecules are on no cation, and its levels depend on how those are turned, so they aren't compared.", "r²SCAN+rVV10": -1.075, "r²SCAN": -0.933, "PBEsol": -0.948, "LDA": -1.332, "one-shot HSE06": -0.785}], "agreement": {"margin": 0.03, "all methods": {"on_each_member's_sign": {"agree": 4, "disagree": 0}, "on_each_pair's_order": {"agree": 5, "disagree": 0, "too_close_to_tell": 1}}, "r²SCAN against r²SCAN+rVV10": {"on_each_member's_sign": {"agree": 4, "disagree": 0}, "on_each_pair's_order": {"agree": 6, "disagree": 0}, "mean_difference": 0.163, "mean_absolute_difference_as_percent_of_the_mean_size": 11.9, "mean_absolute_difference_in_changes_between_members_as_percent_of_their_mean_size": 7.9}, "PBEsol against r²SCAN+rVV10": {"on_each_member's_sign": {"agree": 4, "disagree": 0}, "on_each_pair's_order": {"agree": 6, "disagree": 0}, "mean_difference": 0.188, "mean_absolute_difference_as_percent_of_the_mean_size": 13.7, "mean_absolute_difference_in_changes_between_members_as_percent_of_their_mean_size": 24.9}, "LDA against r²SCAN+rVV10": {"on_each_member's_sign": {"agree": 4, "disagree": 0}, "on_each_pair's_order": {"agree": 6, "disagree": 0}, "mean_difference": -0.243, "mean_absolute_difference_as_percent_of_the_mean_size": 17.7, "mean_absolute_difference_in_changes_between_members_as_percent_of_their_mean_size": 15.1}, "one-shot HSE06 against r²SCAN+rVV10": {"on_each_member's_sign": {"agree": 4, "disagree": 0}, "on_each_pair's_order": {"agree": 5, "disagree": 0, "too_close_to_tell": 1}, "mean_difference": 0.336, "mean_absolute_difference_as_percent_of_the_mean_size": 24.5, "mean_absolute_difference_in_changes_between_members_as_percent_of_their_mean_size": 18.0}}}, {"quantity": "the mean surface stress, in N/m", "methods_and_checks": ["Single points, in VASP unless another code is named, on r²SCAN+rVV10 structures that the learned potential PET-MAD searched, at 0 K with static nuclei. One-shot HSE06 is HSE06's energy and levels on r²SCAN+rVV10's orbitals, without self-consistency. It hasn't been checked against measurements. A search with twice the effort, from another seed, found a lower form, by over 0.02 J/m², in 3 of 34 films with an ending or moved ions that keep their phase. The largest gain was 0.09 J/m², or 8% of their mean surface energy. The records give the forms so found, but a film with no such start may have missed as much."], "members": [{"member": "n = 1", "r²SCAN+rVV10": 1.16}, {"member": "n = 2", "r²SCAN+rVV10": 0.77}, {"member": "n = 4", "note": "Some of its molecules are on no cation, and its levels depend on how those are turned, so they aren't compared.", "r²SCAN+rVV10": -0.22}, {"member": "n = 5", "note": "Some of its molecules are on no cation, and its levels depend on how those are turned, so they aren't compared.", "r²SCAN+rVV10": -0.14}]}]}